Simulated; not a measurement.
{"formula": "Mn6O5F7", "space_group": "Amm2", "property": "band gap", "method": {"name": "HSE06, without phonons or spin–orbit coupling", "program": "dft", "known_error": "In our tests HSE06 left no gap in two magnets that are measured to have one of about 1 eV or more."}, "notes": ["The calculation keeps the crystal's symmetry, so it could miss a gap that needs orbitals or charges to order, or atoms to pair.", "The remaining notes are on the crystal's structure and ground state.", "r²SCAN+U can choose the wrong magnetic order, or give one to a crystal that really has none."], "caution": "The crystal's structure or ground state is in some doubt; see the notes after the results.", "structure": {"cell": {"a": 9.193, "b": 7.145, "c": 6.257}, "sites": [["Mn", "2a", 0, 0, 0], ["Mn", "2b", 0.5, 0, 0.471], ["Mn", "4c", 0.1762, 0, 0.4695], ["Mn", "4c", 0.3351, 0, 0.9705], ["O", "2a", 0, 0, 0.2923], ["O", "4c", 0.3355, 0, 0.6689], ["O", "4c", 0.3367, 0, 0.2715], ["F", "2a", 0, 0, 0.6831], ["F", "4e", 0.5, 0.1879, 0.97], ["F", "8f", 0.1644, 0.1894, 0.9776]], "relaxed_in": "r²SCAN+U (U = 1.7 eV on Mn)", "starting_structure": "a calculated one from the Materials Project"}, "values": {"band_gap_eV": 0.0, "sizes_of_the_largest_moments_within_atomic_spheres_μB": {"Mn": 3.61, "O": 0.1}}, "ground_state": {"method": "r²SCAN+U", "program": "dft", "energy_above_hull_meV_per_atom": 38, "band_gap_eV": 0.0, "magnetic_order": "antiferromagnetic", "kind_of_order_is_decided_in_this_method": false}, "notes_on_the_results": {"notes": ["The valence and conduction bands overlap, by at least 0.39 eV.", "The remaining notes are on the crystal's structure and ground state.", "The magnetic order is undecided, since the lowest states are too close to rank with confidence.", "The crystal comes out as a metal with its U, which suits insulators: a U favours moments, and an order of charges or orbitals that would open a gap can be missed."]}, "run_times": {"this_property": ["HSE06 single point with band energies, 2 runs (36 atoms, 54 k-points, bands at 11 k-points, spin-polarised): 2.2 to 2.4 min each on 32 vCPUs (AMD EPYC).", "PBEsol+U single point, 2 runs (36 atoms, 8 k-points, spin-polarised): 16 s each on 4 vCPUs (AMD EPYC).", "PBEsol+U search for the lowest filling of the orbitals (36 atoms, 8 k-points, spin-polarised, light settings): 35 s on 4 vCPUs (AMD EPYC).", "Together these used 2.6 vCPU-hours."]}}